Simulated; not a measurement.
{"formula": "Hf4CoGa", "space_group": "I422", "property": "magnetocrystalline anisotropy and orbital moments", "method": {"name": "r²SCAN with spin–orbit coupling, in the projected form, by second variation, summed by tetrahedra", "program": "dft", "known_error": "On 20 ferromagnetic metals in our tests, given their measured structures and orders, it had the measured easy direction for 16 and the anisotropy constant within a factor of two for 10, but another order can reverse its sign. r²SCAN has no unique form for spins that can tilt. On 60 random magnets with small cells, in the DFT code but with smearing, older PAW data and coarser k-meshes, the spin–orbit part in its multicollinear form, which we trust less, differed from the projected form's by a median of 21%, and had the other sign for 6. In the projected form, second variation came within 10% of self-consistent runs for 56 of the 58 of those that had both."}, "notes": ["With so heavy an element, second variation can be a third off a self-consistent result.", "The anisotropy is for 0 K, and includes the dipolar energy. We haven't tested the orbital moments against measurements.", "The remaining notes are on the crystal's structure and ground state.", "r²SCAN puts the magnetic metals Cr, Fe and Co too low in energy beside many of their compounds, so one that has been made can seem unstable, most of all where that element is among its competing phases.", "r²SCAN can give a metal moments that are too large, or that the real one lacks, and can choose the wrong order."], "caution": "The crystal's structure or ground state is in some doubt; see the notes after the results.", "structure": {"cell": {"a": 6.532, "c": 5.254}, "sites": [["Hf", "8j", 0.1605, 0.6605, 0.25], ["Co", "2a", 0, 0, 0], ["Ga", "2b", 0, 0, 0.5]], "relaxed_in": "r²SCAN", "starting_structure": "a calculated one from the Open Quantum Materials Database"}, "values": {"anisotropy_constant_MJ_per_m3": -0.35, "anisotropy_energy_meV_per_magnetic_atom": -0.24, "easy_plane_at_right_angles_to": "c", "direction_is_clear_of_the_k_point_error": true, "spin_magnetisation_T": 0.05, "orbital_moments_μB": {"spins along c": {"Hf": -0.016, "Co": 0.082}, "spins along [110]": {"Hf": -0.012, "Co": 0.081}}}, "ground_state": {"method": "r²SCAN", "program": "dft", "energy_above_hull_meV_per_atom": 92, "magnetic_order": "ferromagnetic"}, "notes_on_the_results": {"notes": ["Spin–orbit coupling is added to the collinear state by second variation. In r²SCAN the spin moments within atomic spheres are Hf −0.06, Co 1.06 μB.", "The spins lie in the plane at right angles to c. Along c they cost 0.243 meV per magnetic atom more, so K = −0.347 MJ/m³, to within about 0.118 from the k-points and how they are summed.", "In meV per magnetic atom, the energy along [110] less that along c is made of −0.114 from spin–orbit coupling in second variation with smearing, −0.130 from removing the smearing and +0.001 from the dipolar fields between the atoms (without a sample's shape). Half the change in each element's spin–orbit energy is Hf −0.137, Co +0.113, Ga +0.006. That splits what two elements cause together equally between them, and would add up to the first part if second order were exact. Here the shares add up to −0.018, which is far from it, so they are at best a rough guide to which element causes the anisotropy.", "Orbital moments are means over a site's atoms, projected on orthogonalised (Löwdin) atomic orbitals, in second variation, and positive where parallel to the atom's spin.", "The anisotropy field 2|K|/M would be 16.6 T, but no field, magnetic hardness or energy product is given as a value where μ₀M is under 0.2 T.", "The dipolar part is summed over the spin density of the run without spin–orbit coupling. It leaves out each atom's field on itself, taking an atom to be all the points that lie nearest to it. With touching spheres as the atoms, it would be +0.003 meV per magnetic atom, in place of +0.001.", "In its projected form, r²SCAN sees the spin density only along the direction that is being tested, so a tilt of the spins away from that direction has no exchange field.", "By the DFT code's own check, second variation's spin–orbit part may be off even in sign, through terms of higher order in the coupling or too coarse a k-mesh.", "The finest k-mesh has 9,261 points. The directions' energies are summed on it by tetrahedra, which have no smearing but converge more slowly with the k-mesh. The density, the spin and orbital moments and the elements' shares have a Gaussian smearing of 0.1 eV. The PAW data and the cutoff, of 561 eV, are the defaults of the DFT code.", "The remaining notes are on the crystal's structure and ground state.", "Another structure of this formula, one from Alexandria in space group P4/mcc, lies 42 meV per atom below the crystal."]}, "run_times": {"this_property": ["r²SCAN single point (6 atoms, 7×7×7 k-mesh, spin-polarised): 40 s on 4 vCPUs (Intel Xeon).", "NumPy and SciPy, dipolar sum over the spin density: 5 s on 4 vCPUs (Intel Xeon).", "r²SCAN single point with force-theorem magnetic anisotropy, continued from the converged state, 2 runs (6 atoms, 7×7×7 k-mesh, spin-polarised): 4.5 min (14×14×14 k-mesh for the non-self-consistent bands) and 16 min (21×21×21 k-mesh for the non-self-consistent bands) on 4 vCPUs (Intel Xeon).", "Together these used 84 vCPU-minutes."]}}